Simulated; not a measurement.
{"formula": "NbFeCo2", "space_group": "P4/mmm", "property": "magnetic ground state among collinear orders", "method": {"name": "r²SCAN", "program": "dft", "known_error": "On metals of V to Ni other than oxides and halides in our tests, it told rightly whether a magnet has a net moment or is an antiferromagnet in 82 of 96, made strong magnets' net moments 14% too large on average, and gave moments to 13 of 22 that have no magnetic order. Its competing phases and elements may have used any of our builds. Put on one zero, their energies agreed within 0.13 meV per atom in nine of ten, but about one magnetic run in fifty ended in another state."}, "notes": ["The moments are spins alone, and a site's is that within a sphere whose radius is about 0.4 of its atom's shortest bond.", "The polarisation is averaged over about 0.1 eV.", "Moments that are too large can reverse the polarisation's sign, as they do in iron.", "r²SCAN puts the magnetic metals Cr, Fe and Co too low in energy beside many of their compounds, so one that has been made can seem unstable, most of all where that element is among its competing phases.", "In our tests r²SCAN made most magnetic metals' net moments too large, a few by over half. A weak moment can be several times too large, and even a large one may not be real."], "caution": "Some of these results are doubtful; see the notes after them.", "values": {"magnetic_order": "ferromagnetic", "kind_of_order_is_decided_in_this_method": true, "net_moment_μB_per_formula_unit": 6.39, "magnetisation_T": 1.42, "site_moments_μB": {"Nb": 0.04, "Fe": 3.24, "Co": 1.73}, "spin_polarisation_at_fermi_level_percent": 2, "list_of_orders": [{"order": "parallel spins", "energy_meV_per_magnetic_atom": 0}, {"order": "spins opposed in 1/4 of the Co–Fe pairs at 2.57 Å, 1/4 of the Co–Co pairs at 2.86 Å and half of the Fe–Fe pairs at 3.16 Å", "energy_meV_per_magnetic_atom": 16.9}, {"order": "spins opposed in 1/4 of the Co–Fe pairs at 2.57 Å, half of the Co–Co pairs at 2.86 Å and none of the Fe–Fe pairs at 3.16 Å", "energy_meV_per_magnetic_atom": 34}, {"order": "Co opposed to Fe (spins opposed in all of the Co–Fe pairs at 2.57 Å, none of the Co–Co pairs at 2.86 Å and none of the Fe–Fe pairs at 3.16 Å) (1.1 μB on Co)", "energy_meV_per_magnetic_atom": 275}]}, "structure": {"cell": {"a": 4.247, "c": 2.913}, "sites": [["Nb", "1a", 0, 0, 0], ["Fe", "1c", 0.5, 0.5, 0], ["Co", "2e", 0, 0.5, 0.5]], "relaxed_in": "r²SCAN", "starting_structure": "a calculated one from the Alexandria database"}, "ground_state": {"method": "r²SCAN", "program": "dft", "energy_above_hull_meV_per_atom": 147}, "notes_on_the_results": {"notes": ["By their coarse meshes of k-points, the list's energies can be several meV off.", "The crystal's relaxation moved far from the starting structure.", "This is the lowest state found from 30 collinear starts. The list's distances and energies, per Fe or Co atom, are from rougher runs with fewer k-points, on one structure from earlier in the search, far from the final one. With the two compared states relaxed and with the full k-points, the best other state of this shape (spins opposed in 1/4 of the Co–Fe pairs at 2.57 Å, half of Co–Co at 2.86 Å and none of Fe–Fe at 3.16 Å) lies 85 meV per Fe or Co atom higher. One opposed order ends in a cell of another shape, which differs from this one by a strain of up to 9%, and lies 70 meV per Fe or Co atom above this state. That isn't a coupling of the spins. An order that turns over less often, as with two layers up and two down, or unevenly, as with one spin in four, lies closer to parallel spins, at +70 meV per Fe or Co atom with the full k-points, but isn't counted as the best other state. The list leaves out further states, from +70 up."]}}